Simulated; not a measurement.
{"formula": "MgAg2Au2", "space_group": "C2/m", "property": "Mössbauer parameters", "of": {"nucleus": "197Au"}, "method": {"name": "r²SCAN", "program": "dft", "known_error": "Those of linear gold(I) were 11 to 38% too small, and those of square-planar gold(III) up to 1.9 mm/s off, most of all where the measured one is near zero."}, "notes": ["Spin–orbit coupling is left out, which can move the gradients at and beside Au. In our tests it moved some heavy elements' by next to nothing, and Bi's in Bi₂Se₃ by over half.", "Where the asymmetry is near 1, the signs and Vzz's axis say little."], "structure": {"cell": {"a": 9.067, "b": 4.103, "c": 6.443, "beta": 133.6}, "sites": [["Mg", "2a", 0, 0, 0], ["Ag", "4i", 0.1978, 0, 0.5966], ["Au", "4i", 0.4013, 0, 0.1953]], "relaxed_in": "r²SCAN", "starting_structure": "a calculated one from the Alexandria database"}, "values": {"sites": {"Au": {"isomer_shift_mm_per_s": null, "quadrupole_splitting_mm_per_s": -0.78, "Vzz_1e21_V_per_m2": -6.67, "asymmetry": 0.81, "Vzz_axis": "at 84° to its shortest bond (to Mg)"}}}, "ground_state": {"method": "r²SCAN", "program": "dft", "energy_above_hull_meV_per_atom": 24, "magnetic_order": "none"}, "notes_on_the_results": {"notes": ["The parameters are for atoms at rest. Velocities are for the γ ray of 77.3 keV. The splitting has the sign of eQVzz, for the ground level's tabulated quadrupole moment Q of +547 mb (Stone, IAEA, INDC(NDS)-0833, 2021).", "At Au the isomer shift comes out as +2.02 mm/s.", "At Au, a coarser mesh of k-points changes the quadrupole splitting by 0.04 mm/s.", "By Löwdin's projections in the DFT code, Au's d orbitals hold 9.81 electrons, and dxy + dx²−y² − (dxz + dyz)/2 − dz² is +0.01, with z along the axis of Vzz. These counts move charge from anions to cations, so they compare only between sites with like neighbours, and to about 0.03 electron. A positive imbalance makes Vzz more positive, but uneven p orbitals, which aren't counted, often outweigh it.", "The isomer shift is against a source in Pt, from the density at the nucleus by a straight line that is fitted to the measured shifts of 12 sites. It misses those by nearly a fifth of their range, so the shift isn't given as a value."]}, "run_times": {"this_property": ["r²SCAN single point with electric field gradients (5 atoms, 4,800 k-points): 34 s on 16 vCPUs (Intel Xeon).", "r²SCAN single point with electric field gradients on a coarser k-mesh as a check (5 atoms, 2,304 k-points): 62 s on 4 vCPUs (Intel Xeon).", "r²SCAN single point (5 atoms, 1,080 k-points): 40 s on 4 vCPUs (AMD EPYC).", "Together these used 16 vCPU-minutes."]}}